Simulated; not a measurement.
{"formula": "HgCd2SeS2", "space_group": "Cmc2_1", "property": "refractive index and optical absorption", "method": {"name": "r²SCAN+rVV10 by independent particles, moved to HSE06's gap, without excitons, local fields, phonons or spin–orbit coupling", "program": "dft", "known_error": "In our tests on 54 crystals with direct gaps over 1.2 eV, it missed the refractive index measured below the gap by 3% on average, while Abbe numbers were about a quarter too high, and absorption near the edge was often only half the measured."}, "notes": ["If p, d or f levels of Hg form a band edge, spin–orbit coupling mixes them, which can shrink the spread between polarisations.", "The onsets share the error of HSE06's gap. In our tests on 150 semiconductors to which it gave 1 to 4 eV, HSE06 missed the measured gap by 0.3 eV on average, and was up to about 1 eV too narrow in ionic ones.", "The remaining notes are on the crystal's structure and ground state.", "Without spin–orbit coupling, a narrow gap in r²SCAN+rVV10 of a compound of Sb, Te, Hg or Tl can be too wide as well as too narrow."], "structure": {"cell": {"a": 12.623, "b": 7.278, "c": 6.87}, "sites": [["Hg", "4a", 0, 0.1774, 0], ["Cd", "8b", 0.1722, 0.3383, 0.4831], ["Se", "4a", 0, 0.1718, 0.6115], ["S", "8b", 0.1696, 0.3363, 0.114]], "relaxed_in": "r²SCAN+rVV10", "starting_structure": "a calculated one from the Alexandria database"}, "values": {"refractive_index_at_long_wavelengths": 2.53, "electronic_permittivity": 6.38, "refractive_index_at_589_nm": 2.68, "refractive_index_at_589_nm_by_polarisation": {"along a": 2.66, "along b": 2.67, "along c": 2.72}, "birefringence_at_long_wavelengths": 0.011, "birefringence_at_589_nm": 0.065, "abbe_number": null, "onset_of_direct_absorption_at_1_per_μm_eV": 1.43, "onset_above_band_gap_eV": 0.04, "onset_of_direct_absorption_at_10_per_μm_eV": 2.76, "direct_absorption_at_589_nm_per_μm": 6.6, "efficiency_of_an_ideal_solar_cell_0.5_μm_thick_by_direct_absorption_percent": 31.6}, "ground_state": {"method": "r²SCAN+rVV10", "program": "dft", "energy_above_hull_meV_per_atom": 29, "magnetic_order": "none"}, "notes_on_the_results": {"notes": ["Every transition is moved up by 0.58 eV, which makes the least direct gap 1.39 eV, as in HSE06. That is also its band gap.", "The transition across r²SCAN+rVV10's least direct gap, at Γ, is allowed: its Kane energy 2|p|²/m is 5.46 eV, as a mean over polarisations (8.3 along a, 8.1 along b and 0.00 along c). That is summed over the 2 transitions within about 0.03 eV of the lowest. Another strong transition lies only 0.09 eV higher, and isn't counted.", "Some polarisation reaches 1 per μm at 1.40 eV, and at 1.49 eV all of them do, a spread of 0.09 eV. By axis, it is first reached at 1.40 eV along a, 1.42 eV along b and 1.49 eV along c.", "Up to 8 eV, the mean ε₂, smoothed, has peaks of 5.3 at 3.8 eV, 5.9 at 4.6 eV, 6.5 at 5.5 eV and 7.9 at 7.3 eV.", "Light of 589 nm lies above the direct gap, so the index there is the real part of a complex one, which we haven't tested and which can change fast with the wavelength. The mean index doesn't rise from 656 nm to 486, where it is 2.71 and 2.68, so it has no Abbe number.", "Sunlight (AM1.5G) offers 33.3 mA/cm² above the band gap of 1.39 eV, of which a film 500 nm thick on a mirror, with no reflection at its front, absorbs 31.5. With only the radiative loss of a perfect absorber with that gap, a film's efficiency would be 31.6%."]}, "run_times": {"this_property": ["HSE06 single point (12 atoms, 60 k-points): 36 s on 16 vCPUs (AMD EPYC).", "r²SCAN+rVV10 single point with independent-particle optics, 2 runs (12 atoms, 5×5×5 k-mesh): 35 s (1 k-point for the optics, 19 empty bands) and 7.8 min (58 empty bands) on 4 vCPUs (AMD EPYC).", "Together these used 43 vCPU-minutes."]}}